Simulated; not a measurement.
{"formula": "Zn2SnSiP4", "space_group": "I-4", "property": "surface energy and band edges", "of": {"face": "(1 0 1)", "terminations": ["half a plane of Zn, with P at 0.65 Å beneath it as cut", "half a plane of Zn, with P at 0.76 Å beneath it as cut"]}, "method": {"name": "r²SCAN on a slab, with HSE06 for the band edges that are marked so", "program": "dft", "known_error": "In our tests on ten faces, ionisation energies were on average 0.4 eV off in HSE06 and 0.8 in r²SCAN, and up to 1.1 and 1.7 too low (MgO), and seven faces' affinities 0.3 and 0.4 eV off on average, and up to 0.9 and 1.2; the surface energy is untested."}, "notes": ["The band edges given are the crystal's own.", "The surface stress is rough: in our test on one face of a metal, it went from 0.8 to 1.9 N/m with the mesh and the thickness.", "The cut leaves half of one plane on each side, and a face that ends in a whole plane can have very different values.", "The cut breaks 8.9 Zn–P (2.36 to 2.39 Å) and 3.0 Sn–P (2.51 Å) bonds per nm², for the two new faces together.", "The slab's two sides differ, so its energy and stress are their means, and any pair of numbers is in the order of the terminations.", "The slab is bare and stoichiometric. A learned potential (PET-OMat) chose its cut and starting positions, from which r²SCAN relaxed it, with its middle held. A reconstruction may have been missed.", "The values leave out spin–orbit coupling.", "The remaining notes are on the crystal's structure and ground state.", "The gap in r²SCAN is typically 20 to 30% too narrow, by our tests."], "caution": "Some of these results are doubtful; see the notes after them.", "values": {"mean_surface_energy_J_per_m2": 1.05, "ionisation_energy_eV": [5.17, 5.17], "electron_affinity_eV": [3.71, 3.7], "ionisation_energy_hse06_eV": [5.41, 5.31], "electron_affinity_hse06_eV": [3.47, 3.37], "work_function_eV": [4.93, 4.92], "mean_tensile_surface_stress_averaged_over_directions_N_per_m": 1.3, "outer_atoms_move_out_from_slab_middle_A": [{"Zn": -0.91}, {"Zn": -0.83}]}, "structure": {"cell": {"a": 5.512, "c": 10.9}, "sites": [["Zn", "2a", 0, 0, 0], ["Zn", "2c", 0, 0.5, 0.25], ["Sn", "2b", 0, 0, 0.5], ["Si", "2d", 0, 0.5, 0.75], ["P", "8g", 0.2284, 0.2482, 0.8667]], "relaxed_in": "r²SCAN", "starting_structure": "a calculated one from the Open Quantum Materials Database", "slab": {"atoms": 80, "thickness_A": 24.6, "surface_cell": {"a": 5.51, "b": 12.21, "gamma": 90.0}}}, "ground_state": {"method": "r²SCAN", "program": "dft", "energy_above_hull_meV_per_atom": 9, "magnetic_order": "none"}, "notes_on_the_results": {"notes": ["Relaxing forms new P–P bonds of 2.31 Å.", "It moves P atoms by up to 1.1 Å, so the values are of a face that has rearranged, and may no longer end as it was cut.", "The slab has no gap, because its faces have states of their own or charge passes between them. Moments or a larger reconstruction could open a gap and lower the energy.", "HSE06 was run on a mesh that is coarse for a slab with no gap, so its band edges are less sure.", "Another cut of this face gives 1.09 J/m², as the mean of its two sides."]}, "run_times": {"this_property": ["The learned potential PET-OMat, first guess at the structure, which DFT may not use (8 atoms): 10 s on 4 vCPUs (Intel Xeon).", "The learned potential PET-OMat, screening and relaxations of candidate slabs, 3 runs (at most 128 atoms): from 62 s (1 face) to 3.4 min (14 faces) on 16 vCPUs, summing to 5.9 min.", "r²SCAN single point, 24 runs: from 14 s (32 atoms, 16 k-points, cell with vacuum) to 5.1 min (80 atoms, 50 k-points, cell with vacuum) on 16 vCPUs (AMD EPYC), summing to 28 min.", "r²SCAN single point, 9 runs: from 8 s (8 atoms, 63 k-points) to 5.0 min (16 atoms, 700 k-points) on 4 vCPUs, summing to 7.2 min.", "r²SCAN relaxation in a fixed cell (24 atoms, 9 k-points, cell with vacuum, 5 steps): 36 s on 4 vCPUs (AMD EPYC 9R45).", "r²SCAN relaxation in a fixed cell, 11 runs (cell with vacuum): from 22 s (24 atoms, 9 k-points, 7 steps) to 4.7 min (80 atoms, 21 k-points, 7 steps) on 16 vCPUs (AMD EPYC), summing to 15 min.", "r²SCAN single point with band energies, 3 runs (cell with vacuum): from 45 s (40 atoms, 9 k-points, bands at 20 k-points) to 2.3 min (64 atoms, 18 k-points, bands at 22 k-points) on 16 vCPUs (AMD EPYC), summing to 4.6 min.", "r²SCAN single point with band energies, 2 runs (8 atoms, bands at 1 k-point): 5 s (4×4×4 k-mesh) and 6 s (5×5×5 k-mesh) on 4 vCPUs (AMD EPYC).", "HSE06 single point with band energies (8 atoms, 5×5×5 k-mesh, bands at 6 k-points): 31 s on 16 vCPUs (Intel Xeon).", "HSE06 single point, 5 runs (cell with vacuum): from 2.1 min (24 atoms, 4 k-points) to 54 min (48 atoms, 8 k-points) on 16 vCPUs (AMD EPYC), summing to 1.8 h.", "Together these used 44 vCPU-hours.", "These runs were for 6 cuts of its faces together."]}}